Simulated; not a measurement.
{"formula": "C30H16CuN6O2", "space_group": "P-1", "property": "magnetic ground state among collinear orders", "method": {"name": "r²SCAN+rVV10", "program": "dft", "known_error": "On insulators without a U in our tests, it told rightly whether a magnet has a net moment or is an antiferromagnet in 124 of 135, missed measured ordered moments by 0.4 μB on average, and gave an order to 9 of 22 that really have none. Its competing phases and elements may have used any of our builds. Put on one zero, their energies agreed within 0.13 meV per atom in nine of ten, but about one magnetic run in fifty ended in another state."}, "notes": ["The moments are spins alone, and a site's is that within a sphere whose radius is about 0.4 of its atom's shortest bond.", "A label such as N3 counts that element's sites, in the structure's order.", "r²SCAN binds monovalent Cu in oxides too weakly against divalent Cu and the metal, by about 0.1 eV for each Cu atom in our test against measurement. So it makes Cu₂O unstable against CuO and Cu, though the real one is stable.", "Without a U, the gap in r²SCAN+rVV10 of a compound with moments on an open d shell can be several times too narrow."], "caution": "Some of these results are doubtful; see the notes after them.", "values": {"magnetic_order": "ferromagnetic", "kind_of_order_is_decided_in_this_method": false, "net_moment_μB_per_formula_unit": 1.0, "magnetisation_T": 0.021, "site_moments_μB": {"Cu": 0.64, "O": 0.08, "N3": 0.05}, "list_of_orders": [{"order": "spins opposed in none of the Cu–Cu pairs at 6.95 Å, all at 7.41 Å and all at 11.66 Å", "energy_meV_per_magnetic_atom": -0.4}, {"order": "spins opposed in all of the Cu–Cu pairs at 6.95 Å, none at 7.41 Å and none at 11.66 Å", "energy_meV_per_magnetic_atom": -0.3}, {"order": "spins opposed in all of the Cu–Cu pairs at 6.95 Å, none at 7.41 Å and all at 11.66 Å", "energy_meV_per_magnetic_atom": -0.3}, {"order": "spins opposed in none of the Cu–Cu pairs at 6.95 Å, all at 7.41 Å and none at 11.66 Å", "energy_meV_per_magnetic_atom": -0.2}, {"order": "parallel spins", "energy_meV_per_magnetic_atom": 0}]}, "structure": {"cell": {"a": 6.954, "b": 7.408, "c": 11.663, "alpha": 82.3, "beta": 86.92, "gamma": 68.26}, "sites": [["Cu", "1a", 0, 0, 0], ["C", "2i", 0.0458, 0.7635, 0.6138], ["C", "2i", 0.0996, 0.9055, 0.342], ["C", "2i", 0.1276, 0.0589, 0.3901], ["C", "2i", 0.1505, 0.2187, 0.1106], ["C", "2i", 0.1852, 0.3638, 0.1622], ["C", "2i", 0.3148, 0.0312, 0.1167], ["C", "2i", 0.3148, 0.0309, 0.443], ["C", "2i", 0.3407, 0.1855, 0.4941], ["C", "2i", 0.3496, 0.2034, 0.825], ["C", "2i", 0.3733, 0.3226, 0.2174], ["C", "2i", 0.3952, 0.3395, 0.8764], ["C", "2i", 0.4129, 0.7154, 0.0696], ["C", "2i", 0.4685, 0.8591, 0.7766], ["C", "2i", 0.4813, 0.8447, 0.4505], ["C", "2i", 0.4956, 0.0105, 0.8276], ["O", "2i", 0.0192, 0.7593, 0.9418], ["N", "2i", 0.0767, 0.7777, 0.3042], ["N", "2i", 0.1926, 0.6219, 0.6146], ["N", "2i", 0.2736, 0.895, 0.0665], ["H", "2i", 0.0661, 0.5085, 0.1592], ["H", "2i", 0.2164, 0.3278, 0.4891], ["H", "2i", 0.2036, 0.2429, 0.781], ["H", "2i", 0.2854, 0.4886, 0.8755], ["H", "2i", 0.3255, 0.8872, 0.7322], ["H", "2i", 0.3673, 0.6143, 0.0292], ["H", "2i", 0.3933, 0.4374, 0.2584], ["H", "2i", 0.4649, 0.7253, 0.4126]], "relaxed_in": "r²SCAN+rVV10", "starting_structure": "a measured one from the Crystallography Open Database"}, "ground_state": {"method": "r²SCAN+rVV10", "program": "dft", "energy_above_hull_meV_per_atom": 295}, "notes_on_the_results": {"notes": ["By their coarse meshes of k-points, the list's energies can be several meV off.", "The lowest orders that were compared lie within 1 meV per magnetic atom of each other, so in this method the crystal would order only below about 10 K, if at all, unless other pairs of spins couple more strongly.", "Its volume ends 7% smaller than in the measured structure from which it began. The calculation leaves out thermal and zero-point expansion.", "The magnetic order is undecided, since the lowest states are too close to rank with confidence. One of them has opposed spins and no net moment, and the values are for another.", "No state is clearly lower than this one, of those found from nine collinear starts. The list's distances and energies, per Cu, are from rougher runs with fewer k-points, on the structure relaxed from parallel spins. With the full k-points, and relaxed only where that promised a gain, the best other state lies 0.3 meV per Cu lower. That is so slight that parallel spins are shown by convention. The list leaves out further states, from −0.2 up."]}}